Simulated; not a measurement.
{"formula": "Rb3Bi2Cl6F3", "space_group": "P-3m1", "property": "effective masses", "method": {"name": "r²SCAN+rVV10 without spin–orbit coupling or phonons, as the bare bands' conductivity masses, averaged over each edge's carriers at 300 K", "program": "The DFT code and BoltzTraP2 26.3.1", "known_error": "Without spin–orbit coupling, masses in compounds of Tl, Pb, Bi, Po or At can be far off, and in our tests on two lead chalcogenides were about four times the measured ones or more."}, "notes": ["A carrier's mass is the harmonic mean over directions.", "The distance to the next band is the least at one k-point, among the states within 0.1 eV of the edge.", "Spin–orbit coupling on its heavy atoms can change the masses markedly.", "The remaining notes are on the crystal's structure and ground state.", "Without spin–orbit coupling, the gap in r²SCAN+rVV10 of a compound of Pb, Bi or Po can be far wider than the real one, as it is in PbTe and Bi₂Te₃.", "With spin–orbit coupling a gap in r²SCAN+rVV10 is usually too narrow, so it needn't be nearer the real one than the gap without."], "caution": "Some of these results are doubtful; see the notes after them.", "structure": {"cell": {"a": 7.141, "c": 8.57}, "sites": [["Rb", "1a", 0, 0, 0], ["Rb", "2d", "1/3", "2/3", 0.3636], ["Bi", "2d", "1/3", "2/3", 0.8637], ["Cl", "6i", 0.1648, 0.8352, 0.6822], ["F", "3e", 0.5, 0, 0]], "relaxed_in": "r²SCAN+rVV10", "starting_structure": "a calculated one, made by putting other elements into a structure from the Materials Project or the Crystallography Open Database and relaxing it with the learned potential PET-OMat"}, "values": {"electron_mass_mₑ": 0.7, "electron_masses_by_direction_mₑ": {"in the ab plane": 0.59, "along c": 1.1}, "electron_density_of_states_mass_mₑ": 0.69, "effective_density_of_conduction_states_at_300_K_per_cm3": 1.4e+19, "conduction_bottom_at": "Γ", "distance_to_the_next_conduction_band_eV": 0.73, "hole_mass_mₑ": 1.4, "hole_masses_by_direction_mₑ": {"in the ab plane": 2.7, "along c": 0.7}, "hole_density_of_states_mass_mₑ": 2.5, "effective_density_of_valence_states_at_300_K_per_cm3": 1e+20, "valence_top_at": "Γ", "distance_to_the_next_valence_band_eV": 0.78}, "ground_state": {"method": "r²SCAN+rVV10", "program": "dft", "energy_above_hull_meV_per_atom": 70, "magnetic_order": "none"}, "notes_on_the_results": {"notes": ["With spin–orbit coupling the conduction bottom is at A, so the electrons' masses may differ from these."]}, "run_times": {"this_property": ["r²SCAN+rVV10 single point with band energies, 5 runs (14 atoms, 36 k-points): from 5 s (bands at 24 k-points) to 27 s (bands at 166 k-points) on 16 vCPUs, summing to 78 s.", "r²SCAN+rVV10 single point with band energies (14 atoms, 36 k-points, bands at 1 k-point): 9 s on 4 vCPUs (Intel Xeon).", "BoltzTraP2, band interpolation and Boltzmann transport (14 atoms, 2 bands, 283 irreducible k-points): 3 s on 4 vCPUs (AMD EPYC).", "Together these used 22 vCPU-minutes."]}}